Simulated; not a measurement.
{"case": "Cu as an interstitial at the interface of Si₀.₅Ge₀.₅ on Ge(001)", "method": "The results below are calculated by density functional theory, and not measured. Each follows the name of its functional. The learned potential PET-MAD relaxed 163 starting structures. From its lowest, the roomiest holes, forms found in other regions and displacements of the best, r²SCAN in our DFT code (PAW, 500 eV, Gaussian smearing of 0.1 eV) relaxed 51 to 0.02 eV/Å on a shifted 3×3 k-mesh, and gave the listed sites' values on 7×7. The cell keeps the clean superlattice's size. HSE06, also in our DFT code, ran on the whole cell at r²SCAN's structures. Its value is its difference from r²SCAN on 2×2, added to r²SCAN's. Taking that on 2×2 with another shift instead moves the energies and shifts that are given by up to 0.03 eV. For 1 of HSE06's sites our DFT code warned that a state with a gap or unpaired electrons might lie lower, which wasn't pursued. Band edges are the bulk crystal's in the same functional, placed in the cell by the potential at its atoms. For the lower density, only each region's lowest site, and any undistorted rival of a distorted one, were relaxed again by r²SCAN in a wider cell, with spin where they had it and values on 4×4. The meshes leave a change of under about 0.03 eV between the densities unresolved. A site has spin only where a moment is given. Nothing has spin–orbit coupling.", "check_against_measurements": "Eight partition energies, of B, P and As between Si or Ge and SiGe and of Be and Zn at junctions on GaAs and InP, were compared with values worked out from measured concentrations, after scaling to the measured alloy where that differed. r²SCAN had the preferred side right in all eight and missed them by 0.05 eV (root mean square), and HSE06 by 0.07 eV, against 0.12 eV for guessing no preference. Arsenic was tested only against Ge, and the values on Si are means over two ordered alloys, of which that with 25% Ge gave P no preference. No measurement tested the segregation energies to the interface itself, the shifts, the offsets, any interstitial, any other dopant or host, or any other sort of junction.", "numerical_checks": "In 13 cases at such junctions, r²SCAN single points in VASP came within 0.02 eV of our DFT code's for one segregation energy each and any shift, and a finer k-mesh moved those by up to 0.02 eV. A longer search found no lower site for that energy. In eight more, with Li, Na, Cu, Br, Tl, Pb, Sc and Cd, r²SCAN in VASP came within 0.03 eV.", "limits": "This is one ordered interface at 0 K, with one dopant atom in each cell. It has no steps, dislocations, vacancies, clusters or second phases, which can dominate a real sample, and nothing tests whether so much of the dopant would dissolve.", "interface": "Calculated figures here are r²SCAN's, unless another method is named. The cell is a coherent (001) superlattice of 28 Å of Ge and 27 Å of Si₀.₅Ge₀.₅, in the diamond structure, at r²SCAN's lattice constant of Ge (a = 5.676 Å). The Si₀.₅Ge₀.₅ is stretched by 2.3% in the plane. The Si₀.₅Ge₀.₅ is an ordered stand-in for the random alloy, in which every atom has two Ge and two Si neighbours. In r²SCAN the clean cell has a gap of only 0.28 eV on a k-mesh through Γ, so a small shift of the bands can move charge between the layers. The atoms and the period were relaxed in r²SCAN from the ideal lattice's sites. No intermixed or stepped interface was tried, and there are no dislocations.", "definitions": "The segregation energy is that of the cell with Cu on the lowest site found at the interface, less that with it on the lowest found in one side's interior, both as an interstitial. It is negative where the dopant prefers the interface, which reaches from about 2.8 Å under the boundary to 2.7 Å over it. The boundary is the height at which Ge, below, meets Si₀.₅Ge₀.₅. The energies in sites count from that lowest site at the interface. Every cell is neutral and has one dopant, so in an interior too the dopants form a sheet. Its carriers can pass to the other side, 1 to 2 nm away, so that reference isn't a bulk crystal's at a set Fermi level. The shift is the rise that the dopant gives to the bands of Si₀.₅Ge₀.₅ against those of Ge, from the electrostatic potential at each side's deep atoms, followed along its slope to the boundary. Only one of the cell's two interfaces is doped. An offset is the edge of Si₀.₅Ge₀.₅ less that of Ge. Cu was also tried in place of Ge or Si, with DFT only where the potential put that near the lowest. Sites that replace different atoms are compared at the chemical potentials that the crystals Ge and SiGe set.", "warnings": ["The alloy is one ordered arrangement. In r²SCAN two such alloys on Si departed from a steady trend with Ge by about 0.1 eV in the conduction offset and 0.06 eV in donors' energies, so smaller values needn't have a random alloy's sign.", "Some of these results are doubtful; see the notes after them."], "dopant_density_in_1e14_per_cm2": 1.55, "segregation_energy_eV": {"from the interior of Ge": {"r2SCAN": -0.39, "HSE06": -0.27}, "from the interior of Si₀.₅Ge₀.₅": {"r2SCAN": 0.02, "HSE06": 0.02}}, "band_offset_shift_eV": {"r2SCAN": null, "HSE06": null}, "lowest_site_at_the_interface": {"relaxed_in": "r2SCAN", "place": "the interface", "sort": "as an interstitial", "height_over_the_boundary_A": 3.4, "neighbours": "5 Si at 2.37 to 2.74 Å and 4 Ge at 2.54 to 2.93 Å"}, "partition_energy_eV": {"inside Si₀.₅Ge₀.₅ less inside Ge": {"r2SCAN": -0.4, "HSE06": -0.29}}, "band_offsets_eV": {"r2SCAN": {"clean": {"valence": -0.09, "conduction": -0.13}}, "HSE06": {"clean": {"valence": -0.11, "conduction": -0.23}}}, "at_a_lower_density_in_r2SCAN": {"dopant_density_in_1e14_per_cm2": 0.78, "segregation_energy_eV": {"from the interior of Ge": -0.34, "from the interior of Si₀.₅Ge₀.₅": 0.02}, "band_offset_shift_eV": null, "neighbours_at_the_interface": "5 Si at 2.38 to 2.74 Å and 4 Ge at 2.56 to 2.92 Å"}, "over_all_sorts_of_site_in_r2SCAN": {"lowest_sort": {"at the interface": "in place of Ge", "inside Ge": "in place of Ge", "inside Si₀.₅Ge₀.₅": "as an interstitial"}, "segregation_energy_eV": {"from the interior of Ge": 0.08, "from the interior of Si₀.₅Ge₀.₅": -0.06}, "band_offset_shift_eV": null}, "sites": [{"relaxed_in": "r2SCAN", "place": "the interior of Ge", "sort": "as an interstitial", "height_over_the_boundary_A": -14.9, "neighbours": "10 Ge at 2.51 to 2.88 Å", "counts_as_the_interface": false, "energy_eV": {"r2SCAN": 0.39}}, {"relaxed_in": "r2SCAN", "place": "the interior of Ge", "sort": "in place of Ge", "height_over_the_boundary_A": -14.9, "neighbours": "4 Ge at 2.37 Å", "replaces_atom": 37, "counts_as_the_interface": false, "energy_eV": {"r2SCAN": -0.16}}, {"relaxed_in": "r2SCAN", "place": "the interior of Ge", "sort": "as an interstitial", "height_over_the_boundary_A": -13.5, "neighbours": "10 Ge at 2.50 to 2.88 Å", "counts_as_the_interface": false, "energy_eV": {"r2SCAN": 0.39, "HSE06": 0.27}}, {"relaxed_in": "r2SCAN", "place": "the second atomic layer of Ge", "sort": "in place of Ge", "height_over_the_boundary_A": -2.1, "neighbours": "4 Ge at 2.37 to 2.38 Å", "replaces_atom": 73, "counts_as_the_interface": true, "energy_eV": {"r2SCAN": -0.08, "HSE06": 0.33}, "band_offset_shift_eV": {"r2SCAN": null, "HSE06": null}}, {"relaxed_in": "r2SCAN", "place": "the interface", "sort": "as an interstitial", "height_over_the_boundary_A": 0.9, "neighbours": "3 Si at 2.34 to 2.53 Å and 4 Ge at 2.43 to 2.84 Å", "counts_as_the_interface": true, "energy_eV": {"r2SCAN": 0.15}, "band_offset_shift_eV": {"r2SCAN": null}}, {"relaxed_in": "r2SCAN", "place": "the interface", "sort": "as an interstitial", "height_over_the_boundary_A": 2.2, "neighbours": "3 Si at 2.39 to 2.70 Å and 5 Ge at 2.49 to 2.95 Å", "counts_as_the_interface": true, "energy_eV": {"r2SCAN": 0.12}, "band_offset_shift_eV": {"r2SCAN": null}}, {"relaxed_in": "r2SCAN", "place": "the interface", "sort": "as an interstitial", "height_over_the_boundary_A": 2.2, "neighbours": "4 Si at 2.36 to 2.62 Å and 4 Ge at 2.47 to 2.93 Å", "counts_as_the_interface": true, "energy_eV": {"r2SCAN": 0.04, "HSE06": 0.04}, "band_offset_shift_eV": {"r2SCAN": null, "HSE06": null}}, {"relaxed_in": "r2SCAN", "place": "the interface", "sort": "as an interstitial", "height_over_the_boundary_A": 3.4, "neighbours": "5 Si at 2.37 to 2.74 Å and 4 Ge at 2.54 to 2.93 Å", "counts_as_the_interface": true, "energy_eV": {"r2SCAN": 0.0, "HSE06": 0.0}, "band_offset_shift_eV": {"r2SCAN": null, "HSE06": null}}, {"relaxed_in": "r2SCAN", "place": "the interior of Si₀.₅Ge₀.₅", "sort": "as an interstitial", "height_over_the_boundary_A": 11.6, "neighbours": "5 Si at 2.37 to 2.73 Å and 4 Ge at 2.54 to 2.88 Å", "counts_as_the_interface": false, "energy_eV": {"r2SCAN": -0.02}}, {"relaxed_in": "r2SCAN", "place": "the interior of Si₀.₅Ge₀.₅", "sort": "as an interstitial", "height_over_the_boundary_A": 13.0, "neighbours": "5 Si at 2.37 to 2.74 Å and 4 Ge at 2.54 to 2.89 Å", "counts_as_the_interface": false, "energy_eV": {"r2SCAN": -0.02, "HSE06": -0.02}}], "change_in_an_electrons_potential_energy": {"about": "In r²SCAN, with the dopant on that lowest site: the median over the other atoms in slices of 4 Å, against the deep atoms of Ge.", "height_over_the_boundary_A": [-26, -22, -18, -13, -10, -6, -2, 2, 6, 10, 14, 18, 23, 26], "eV": [0.05, 0.03, 0.02, 0.0, -0.02, -0.03, -0.06, -0.1, -0.02, 0.05, 0.08, 0.09, 0.08, 0.07]}, "why_null": ["For r²SCAN's shift, HSE06's shift, the lower density's shift, the shift over all sorts of site and a shift in sites: the doped cell has a partly filled band or bent bands, so that the shift depends on where it's read."], "structures": {"about": "Cartesian positions in Å, both relaxed in r²SCAN. The doped one has the lowest site at the interface, and began from PET-MAD's relaxed structure. Atoms count from 1.", "cell": [[8.0271, 0.0, 0.0], [0.0, 8.0271, 0.0], [0.0, 0.0, 55.6562]], "boundary_z": 28.35, "clean": ["Ge 0.008 -0.032 0.708", "Ge 4.022 3.981 0.708", "Ge 4.005 0.029 0.694", "Ge -0.008 4.042 0.694", "Ge 2.010 0.008 2.128", "Ge 6.024 4.022 2.128", "Ge 6.017 -0.009 2.113", "Ge 2.004 4.005 2.113", "Ge 1.998 2.010 3.546", "Ge 6.011 6.024 3.546", "Ge 2.015 6.017 3.530", "Ge 6.029 2.003 3.531", "Ge 4.017 2.008 4.949", "Ge 0.003 6.022 4.949", "Ge 4.010 6.019 4.964", "Ge -0.004 2.006 4.964", "Ge 0.001 -0.003 6.376", "Ge 4.015 4.010 6.376", "Ge 4.012 0.004 6.374", "Ge -0.001 4.017 6.374", "Ge 2.007 0.002 7.794", "Ge 6.021 4.015 7.794", "Ge 6.020 -0.001 7.792", "Ge 2.006 4.013 7.792", "Ge 2.006 2.008 9.213", "Ge 6.019 6.021 9.213", "Ge 2.008 6.020 9.210", "Ge 6.022 2.007 9.210", "Ge 4.015 2.008 10.629", "Ge 0.001 6.021 10.629", "Ge 4.013 6.021 10.631", "Ge 0.000 2.008 10.631", "Ge 0.000 0.001 12.048", "Ge 4.014 4.014 12.048", "Ge 4.014 0.002 12.049", "Ge 0.001 4.015 12.049", "Ge 2.007 0.002 13.467", "Ge 6.021 4.015 13.467", "Ge 6.021 0.001 13.467", "Ge 2.008 4.015 13.467", "Ge 2.007 2.008 14.886", "Ge 6.021 6.022 14.885", "Ge 2.008 6.022 14.885", "Ge 6.021 2.008 14.885", "Ge 4.014 2.008 16.304", "Ge 0.001 6.021 16.304", "Ge 4.014 6.022 16.304", "Ge 0.001 2.009 16.304", "Ge 0.000 0.002 17.721", "Ge 4.014 4.016 17.721", "Ge 4.015 0.002 17.723", "Ge 0.001 4.015 17.724", "Ge 2.006 0.002 19.140", "Ge 6.019 4.015 19.140", "Ge 6.023 0.002 19.142", "Ge 2.009 4.016 19.142", "Ge 2.008 2.008 20.558", "Ge 6.022 6.021 20.558", "Ge 2.007 6.023 20.560", "Ge 6.021 2.010 20.560", "Ge 4.013 2.005 21.979", "Ge 0.000 6.018 21.978", "Ge 4.016 6.025 21.976", "Ge 0.002 2.012 21.976", "Ge -0.003 0.003 23.388", "Ge 4.011 4.016 23.388", "Ge 4.018 0.000 23.404", "Ge 0.004 4.013 23.403", "Ge 1.999 -0.002 24.807", "Ge 6.013 4.011 24.807", "Ge 6.030 0.005 24.822", "Ge 2.016 4.018 24.821", "Ge 2.011 2.000 26.224", "Ge 6.025 6.013 26.224", "Ge 2.005 6.030 26.239", "Ge 6.018 2.016 26.239", "Ge 4.007 1.978 27.658", "Ge -0.007 5.991 27.659", "Ge 4.023 6.053 27.644", "Ge 0.010 2.039 27.644", "Ge -0.031 0.010 29.034", "Ge 3.982 4.023 29.034", "Si 4.040 -0.006 29.048", "Si 0.026 4.007 29.048", "Ge 2.024 -0.031 30.397", "Ge 6.037 3.982 30.397", "Si 6.000 0.026 30.411", "Si 1.986 4.040 30.411", "Ge 2.036 2.024 31.762", "Ge 6.049 6.037 31.763", "Si 1.978 6.001 31.776", "Si 5.992 1.987 31.776", "Si 4.031 1.984 33.140", "Si 0.017 5.998 33.140", "Ge 3.994 6.042 33.127", "Ge -0.020 2.029 33.127", "Ge -0.025 -0.020 34.498", "Ge 3.989 3.993 34.498", "Si 4.034 0.017 34.499", "Si 0.020 4.031 34.499", "Ge 2.027 -0.025 35.862", "Ge 6.040 3.989 35.862", "Si 5.998 0.020 35.864", "Si 1.985 4.033 35.864", "Ge 2.028 2.027 37.227", "Ge 6.042 6.040 37.227", "Si 1.984 5.998 37.229", "Si 5.997 1.986 37.229", "Si 4.032 1.985 38.594", "Si 0.019 5.999 38.593", "Ge 3.991 6.041 38.592", "Ge -0.023 2.028 38.591", "Ge -0.024 -0.022 39.957", "Ge 3.990 3.991 39.958", "Si 4.032 0.019 39.957", "Si 0.019 4.033 39.957", "Ge 2.026 -0.023 41.322", "Ge 6.041 3.991 41.322", "Si 5.998 0.020 41.322", "Si 1.984 4.034 41.322", "Ge 2.027 2.028 42.687", "Ge 6.040 6.042 42.687", "Si 1.984 5.999 42.687", "Si 5.998 1.985 42.686", "Si 4.032 1.986 44.051", "Si 0.019 5.999 44.052", "Ge 3.990 6.041 44.051", "Ge -0.024 2.028 44.051", "Ge -0.023 -0.023 45.417", "Ge 3.990 3.991 45.417", "Si 4.032 0.020 45.415", "Si 0.018 4.034 45.415", "Ge 2.028 -0.022 46.781", "Ge 6.041 3.992 46.782", "Si 5.997 0.020 46.780", "Si 1.983 4.034 46.780", "Ge 2.026 2.029 48.146", "Ge 6.039 6.043 48.146", "Si 1.984 5.998 48.144", "Si 5.998 1.985 48.144", "Si 4.033 1.988 49.509", "Si 0.019 6.002 49.509", "Ge 3.988 6.038 49.511", "Ge -0.025 2.025 49.510", "Ge -0.021 -0.023 50.881", "Ge 3.993 3.990 50.882", "Si 4.030 0.021 50.868", "Si 0.016 4.034 50.868", "Ge 2.034 -0.018 52.246", "Ge 6.048 3.996 52.246", "Si 5.991 0.019 52.233", "Si 1.977 4.032 52.233", "Ge 2.022 2.038 53.612", "Ge 6.037 6.051 53.611", "Si 1.986 5.993 53.598", "Si 5.999 1.980 53.598", "Si 4.039 2.013 54.960", "Si 0.026 6.026 54.961", "Ge 3.981 6.011 54.974", "Ge -0.033 1.997 54.974"], "doped": ["Ge -0.019 -0.065 0.739", "Ge 3.994 3.948 0.739", "Ge 3.978 -0.004 0.724", "Ge -0.036 4.010 0.724", "Ge 1.983 -0.026 2.159", "Ge 5.996 3.988 2.159", "Ge 5.990 -0.043 2.143", "Ge 1.976 3.971 2.143", "Ge 1.970 1.976 3.575", "Ge 5.984 5.990 3.576", "Ge 1.988 5.983 3.560", "Ge 6.002 1.969 3.560", "Ge 3.990 1.973 4.978", "Ge -0.024 5.987 4.978", "Ge 3.983 5.984 4.994", "Ge -0.031 1.971 4.994", "Ge -0.026 -0.039 6.405", "Ge 3.988 3.975 6.405", "Ge 3.985 -0.031 6.402", "Ge -0.028 3.982 6.402", "Ge 1.980 -0.034 7.823", "Ge 5.994 3.979 7.823", "Ge 5.993 -0.037 7.820", "Ge 1.979 3.977 7.821", "Ge 1.979 1.972 9.241", "Ge 5.993 5.985 9.241", "Ge 1.982 5.984 9.239", "Ge 5.995 1.971 9.239", "Ge 3.988 1.971 10.657", "Ge -0.026 5.985 10.657", "Ge 3.987 5.984 10.659", "Ge -0.027 1.971 10.660", "Ge -0.026 -0.037 12.077", "Ge 3.988 3.977 12.076", "Ge 3.988 -0.036 12.076", "Ge -0.026 3.978 12.076", "Ge 1.981 -0.036 13.495", "Ge 5.994 3.977 13.494", "Ge 5.995 -0.037 13.495", "Ge 1.982 3.977 13.494", "Ge 1.982 1.970 14.913", "Ge 5.994 5.983 14.913", "Ge 1.982 5.983 14.913", "Ge 5.995 1.970 14.913", "Ge 3.988 1.969 16.332", "Ge -0.025 5.982 16.330", "Ge 3.988 5.983 16.332", "Ge -0.025 1.971 16.330", "Ge -0.025 -0.037 17.746", "Ge 3.988 3.976 17.750", "Ge 3.989 -0.038 17.751", "Ge -0.024 3.976 17.750", "Ge 1.979 -0.038 19.166", "Ge 5.995 3.975 19.167", "Ge 5.999 -0.037 19.167", "Ge 1.982 3.976 19.170", "Ge 1.981 1.966 20.585", "Ge 5.998 5.982 20.584", "Ge 1.980 5.985 20.587", "Ge 5.997 1.969 20.587", "Ge 3.988 1.963 22.002", "Ge -0.026 5.978 22.009", "Ge 3.991 5.987 21.999", "Ge -0.023 1.971 22.007", "Ge -0.028 -0.038 23.419", "Ge 3.987 3.977 23.406", "Ge 3.993 -0.040 23.429", "Ge -0.021 3.973 23.435", "Ge 1.977 -0.044 24.834", "Ge 5.981 3.972 24.832", "Ge 6.002 -0.036 24.851", "Ge 1.999 3.978 24.845", "Ge 1.995 1.960 26.247", "Ge 5.993 5.972 26.252", "Ge 1.988 5.986 26.265", "Ge 5.984 1.977 26.266", "Ge 3.980 1.936 27.698", "Ge -0.029 5.936 27.667", "Ge 3.998 6.005 27.685", "Ge -0.014 2.022 27.645", "Ge -0.044 -0.021 29.007", "Ge 3.952 3.978 29.075", "Si 4.026 -0.051 29.093", "Si 0.000 3.967 29.072", "Ge 1.973 -0.078 30.422", "Ge 6.017 3.926 30.420", "Si 6.024 -0.019 30.419", "Si 1.948 4.005 30.439", "Ge 1.982 2.011 31.819", "Ge 6.049 5.974 31.791", "Si 1.935 5.949 31.815", "Si 5.968 1.956 31.822", "Si 3.999 2.014 33.229", "Si -0.005 5.947 33.193", "Ge 3.962 6.001 33.171", "Ge -0.064 1.999 33.191", "Ge -0.057 -0.061 34.540", "Ge 3.961 3.996 34.605", "Si 4.001 0.002 34.537", "Si -0.011 3.996 34.559", "Ge 1.993 -0.054 35.904", "Ge 6.029 3.962 35.938", "Si 5.968 -0.011 35.904", "Si 1.935 4.010 35.938", "Ge 1.997 1.994 37.275", "Ge 6.012 6.020 37.282", "Si 1.949 5.977 37.282", "Si 5.967 1.948 37.277", "Si 4.002 1.952 38.639", "Si -0.012 5.977 38.647", "Ge 3.958 6.014 38.641", "Ge -0.054 1.995 38.640", "Ge -0.055 -0.050 40.013", "Ge 3.959 3.960 40.001", "Si 4.002 -0.010 40.007", "Si -0.011 4.005 40.001", "Ge 1.998 -0.052 41.371", "Ge 6.010 3.961 41.365", "Si 5.966 -0.009 41.371", "Si 1.954 4.003 41.365", "Ge 1.997 2.000 42.732", "Ge 6.009 6.011 42.731", "Si 1.955 5.968 42.730", "Si 5.966 1.957 42.731", "Si 4.002 1.957 44.095", "Si -0.011 5.969 44.093", "Ge 3.959 6.010 44.095", "Ge -0.054 1.999 44.094", "Ge -0.053 -0.053 45.457", "Ge 3.960 3.961 45.460", "Si 4.002 -0.010 45.456", "Si -0.011 4.004 45.456", "Ge 1.998 -0.052 46.820", "Ge 6.012 3.962 46.822", "Si 5.967 -0.011 46.819", "Si 1.953 4.003 46.820", "Ge 1.997 1.999 48.184", "Ge 6.011 6.013 48.184", "Si 1.955 5.968 48.183", "Si 5.969 1.954 48.182", "Si 4.004 1.957 49.545", "Si -0.010 5.971 49.546", "Ge 3.959 6.008 49.547", "Ge -0.054 1.994 49.548", "Ge -0.049 -0.054 50.917", "Ge 3.964 3.959 50.916", "Si 4.001 -0.010 50.903", "Si -0.012 4.004 50.903", "Ge 2.006 -0.050 52.280", "Ge 6.020 3.964 52.280", "Si 5.962 -0.013 52.267", "Si 1.949 4.000 52.266", "Ge 1.995 2.006 53.644", "Ge 6.008 6.019 53.644", "Si 1.958 5.961 53.630", "Si 5.971 1.947 53.630", "Si 4.011 1.981 54.992", "Si -0.002 5.994 54.992", "Ge 3.953 5.978 55.006", "Ge -0.060 1.964 55.006", "Cu 4.094 0.128 31.799"]}, "notes_on_the_results": {"warnings": ["Inside Ge, r²SCAN puts Cu 0.55 eV lower in place of Ge, so the main value from there isn't counted from its lowest site."]}, "run_times": ["r²SCAN relaxation in our DFT code, 46 runs (160 to 161 atoms): 175 to 962 s each on 16 vCPUs (AMD EPYC, Intel Xeon).", "search of the dopant's sites with the learned potential PET-MAD (160 atoms): 304 s on 16 vCPUs (Intel Xeon).", "r²SCAN single point in our DFT code, 15 runs (2 to 161 atoms): 6 to 174 s each on 16 vCPUs (AMD EPYC, Intel Xeon).", "r²SCAN relaxation in our DFT code, 10 runs (161 to 321 atoms): 155 to 786 s each on 32 vCPUs (AMD EPYC).", "r²SCAN single point in our DFT code, 20 runs (160 to 161 atoms): 204 to 479 s each on 32 vCPUs (AMD EPYC).", "HSE06 single point in our DFT code, 12 runs (160 to 161 atoms): 128 to 234 s each on 32 vCPUs (AMD EPYC).", "HSE06 single point in our DFT code (2 atoms): 15 s on 16 vCPUs (AMD EPYC).", "r²SCAN single point in our DFT code, 4 runs (320 to 321 atoms): 291 to 485 s each on 60 vCPUs (Intel Xeon).", "r²SCAN band edges of a bulk crystal in our DFT code, 4 runs (2 to 8 atoms): 4 to 16 s each on 16 vCPUs (AMD EPYC).", "HSE06 single point in our DFT code (160 atoms): 334 s on 60 vCPUs (Intel Xeon).", "HSE06 band edges of a bulk crystal in our DFT code, 2 runs (2 to 8 atoms): 6 to 23 s each on 16 vCPUs (AMD EPYC)."]}